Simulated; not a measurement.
{"series": "CH2C(CH)CH2* → CH2C(CH)CH* + H*, on the clean faces of conductors", "what_changes": "the face", "about": "These values are gathered from the members' own records, and the series may have further members that aren't given here. A pair of members is compared in the methods that have both. The methods disagree on it if two put it in opposite orders, each by more than any stated margin, and it's otherwise too close to tell if one is within that margin. Signs are counted likewise. A percentage is null where the mean size is within the margin. Agreement between methods doesn't show that they're right.", "quantities": [{"quantity": "the reaction's energy, in eV", "methods_and_checks": ["Plane-wave PAW DFT. rev-vdW-DF2 made the structures and vibrations, from starts that learned potentials proposed, and r²SCAN+rVV10, optB88-vdW and RPBE are single points on those structures. optB88-vdW is close kin to rev-vdW-DF2, so their agreement shows little, and RPBE has no dispersion, so it binds large fragments too weakly. A star marks what is adsorbed. Each fragment is alone in its cell on a clean face, where a film that grows is crowded and rough. Energies are electronic, with no zero-point energy unless they say so. Against 9 binding energies of H, O and small molecules on Ru, Rh and Ir, derived from measurements, the mean absolute error was 0.33 eV (29% of the mean size) in rev-vdW-DF2, 0.49 (43%) in r²SCAN+rVV10, 0.33 (29%) in optB88-vdW and 0.29 (25%) in RPBE. In rev-vdW-DF2, all of them were too strong. RPBE's error is mostly that of NH₃ and two alkanes, which it binds too weakly or not at all. In rev-vdW-DF2, 7 differences between them of over 0.2 eV (0.61 on average) were 25% off, and 100% had the right sign. So rev-vdW-DF2 missed our pass mark (0.2 eV and 25%, with differences under 50% off and 85% right in sign). Trends between faces are barely tested. No measured case had a halogen, a precursor or a large ligand, or was on Mo or a compound."], "members": [{"member": "CsCl-type RuSi(110)", "rev-vdW-DF2": 0.57, "r²SCAN+rVV10": 0.41, "optB88-vdW": 0.64, "RPBE": 0.83}, {"member": "RuAl(110)", "rev-vdW-DF2": 0.08, "r²SCAN+rVV10": -0.03, "optB88-vdW": 0.16, "RPBE": 0.16}], "agreement": {"margin": 0.05, "all methods but RPBE": {"on_each_member's_sign": {"agree": 1, "disagree": 0, "too_close_to_tell": 1}, "on_each_pair's_order": {"agree": 1, "disagree": 0}}, "all methods": {"on_each_member's_sign": {"agree": 1, "disagree": 0, "too_close_to_tell": 1}, "on_each_pair's_order": {"agree": 1, "disagree": 0}}, "r²SCAN+rVV10 against rev-vdW-DF2": {"on_each_member's_sign": {"agree": 1, "disagree": 0, "too_close_to_tell": 1}, "on_each_pair's_order": {"agree": 1, "disagree": 0}, "mean_difference": -0.135, "mean_absolute_difference_as_percent_of_the_mean_size": 41.5, "mean_absolute_difference_in_changes_between_members_as_percent_of_their_mean_size": 10.2}, "optB88-vdW against rev-vdW-DF2": {"on_each_member's_sign": {"agree": 2, "disagree": 0}, "on_each_pair's_order": {"agree": 1, "disagree": 0}, "mean_difference": 0.075, "mean_absolute_difference_as_percent_of_the_mean_size": 23.1, "mean_absolute_difference_in_changes_between_members_as_percent_of_their_mean_size": 2.0}, "RPBE against rev-vdW-DF2": {"on_each_member's_sign": {"agree": 2, "disagree": 0}, "on_each_pair's_order": {"agree": 1, "disagree": 0}, "mean_difference": 0.17, "mean_absolute_difference_as_percent_of_the_mean_size": 52.3, "mean_absolute_difference_in_changes_between_members_as_percent_of_their_mean_size": 36.7}}}, {"quantity": "the barrier, as the rise from the reactants to the highest of them, the top and the products, in eV", "methods_and_checks": ["Plane-wave PAW DFT. rev-vdW-DF2 made the structures and vibrations, from starts that learned potentials proposed, and r²SCAN+rVV10, optB88-vdW and RPBE are single points on those structures. optB88-vdW is close kin to rev-vdW-DF2, so their agreement shows little, and RPBE has no dispersion, so it binds large fragments too weakly. A star marks what is adsorbed. Each fragment is alone in its cell on a clean face, where a film that grows is crowded and rough. Energies are electronic, with no zero-point energy unless they say so. Against 15 barriers of small molecules on Ru, Rh, Ir and NiAl, derived from measurements (three are those of functionals that match molecular beams, one of them RPBE), the mean absolute error was 0.41 eV (46% of the mean size) in rev-vdW-DF2, 0.50 (55%) in r²SCAN+rVV10, 0.35 (39%) in optB88-vdW and 0.16 (18%) in RPBE. On average rev-vdW-DF2 put the 7 from the gas 0.56 eV (77%) too low, the 5 splittings on the surface 0.29 eV (31%) too low and the 3 recombinations 0.28 eV (22%) too high. In rev-vdW-DF2, 29 differences between them of over 0.2 eV (0.87 on average) were 58% off, and 86% had the right sign. So rev-vdW-DF2 missed our pass mark (0.2 eV and 25%, with differences under 50% off and 85% right in sign). RPBE met it. Trends between faces are barely tested. No measured case had a halogen, a precursor or a large ligand, or was on Mo or a silicide."], "members": [{"member": "CsCl-type RuSi(110)", "rev-vdW-DF2": 0.85, "r²SCAN+rVV10": 0.76, "optB88-vdW": 0.91, "RPBE": 1.08}, {"member": "RuAl(110)", "rev-vdW-DF2": 0.59, "r²SCAN+rVV10": 0.56, "optB88-vdW": 0.67, "RPBE": 0.67}], "agreement": {"margin": 0.05, "all methods but RPBE": {"on_each_member's_sign": {"agree": 2, "disagree": 0}, "on_each_pair's_order": {"agree": 1, "disagree": 0}}, "all methods": {"on_each_member's_sign": {"agree": 2, "disagree": 0}, "on_each_pair's_order": {"agree": 1, "disagree": 0}}, "r²SCAN+rVV10 against rev-vdW-DF2": {"on_each_member's_sign": {"agree": 2, "disagree": 0}, "on_each_pair's_order": {"agree": 1, "disagree": 0}, "mean_difference": -0.06, "mean_absolute_difference_as_percent_of_the_mean_size": 8.3, "mean_absolute_difference_in_changes_between_members_as_percent_of_their_mean_size": 23.1}, "optB88-vdW against rev-vdW-DF2": {"on_each_member's_sign": {"agree": 2, "disagree": 0}, "on_each_pair's_order": {"agree": 1, "disagree": 0}, "mean_difference": 0.07, "mean_absolute_difference_as_percent_of_the_mean_size": 9.7, "mean_absolute_difference_in_changes_between_members_as_percent_of_their_mean_size": 7.7}, "RPBE against rev-vdW-DF2": {"on_each_member's_sign": {"agree": 2, "disagree": 0}, "on_each_pair's_order": {"agree": 1, "disagree": 0}, "mean_difference": 0.155, "mean_absolute_difference_as_percent_of_the_mean_size": 21.5, "mean_absolute_difference_in_changes_between_members_as_percent_of_their_mean_size": 57.7}}}]}